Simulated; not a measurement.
{"subject": "Segregation of B as an interstitial to the metastable form of the coincidence interface of Si-terminated NiSi2(111) with O-terminated α-quartz SiO2(0001)", "series": ["Guests as interstitials at the metastable form of the coincidence interface of Si-terminated NiSi2(111) with O-terminated α-quartz SiO2(0001), in which the guest changes", "B as an interstitial at the interfaces of NiSi2 (fluorite), in which the other material or the faces that meet changes"], "method": "Plane-wave PAW r²SCAN, at a cutoff of 540 eV, with no spin–orbit coupling, zero-point energy or entropy. The periodic cell has 179 sites and one guest for every 0.88 nm² of the interface, 10.1 Å from its images. Its size is fixed, and its second interface, whose atoms are held, is 16.7 Å away across the NiSi2. The learned potential PET-MAD proposed forms at the interface from 66 starts. r²SCAN relaxed 6 of those forms, mostly the likeliest to be lowest. The perfect crystal, in a cell of 96 sites, was searched likewise. The potential also started the guest on the host's sites, with that atom pushed into a hole or onto the face, and in further holes. Forms that DFT found lower from those are included. Throughout, the perfect crystal included, the guest is an added atom. It may prefer another sort of site, which isn't compared here. A guest beside a vacancy wasn't tried, and a large one may lie lower there. Nor was it tried on the sites of the SiO2 or inside that, where it may lie lower. Relaxations ran to 0.015 eV/Å, looser than the program's default, on 4 k-points with a Gaussian smearing of 0.25 eV. Each energy is a single point on 24 k-points, at a smearing of 0.15 eV, with a search for lower electronic states, extrapolated to no smearing. In those the program solves a few k-points and interpolates to the rest, which isn't its default, and the search's trials take a coarser mesh. The other cells' meshes are about as dense. The other methods are such single points on r²SCAN's lowest structures, scaled to their own volume of NiSi2: PBEsol (510 eV, lengths × 1.0007) and RPBE (510 eV, lengths × 1.0174). Neighbours are an element's atoms up to 1.25 times as far as its nearest. A segregation energy is a form's energy less that of the guest's lowest form in the perfect crystal, so a negative one means that the interface binds it. Whether the guest would dissolve or precipitate isn't tested.", "known_errors": "In our tests on 6 cases at interfaces, twice the area moved the lowest segregation energy by 0.04 eV on average (8% of the mean size, and at most 0.11 eV), and the change in the work of separation by 0.07 eV on average (8% of the mean size, and at most 0.18 eV). Harder searches on other potentials found a form over 0.05 eV lower, in the bulk or at the interface, in none of 20 random cases, and on the faces in 4 of 20. None of those tests had a compound wire or SiO2. An added guest in a conducting compound has many forms. ", "lab_check": "Too few measurements could be compared to pass or fail our segregation energies at interfaces. Against the only one, a loosely measured enthalpy at Al's interface with Al₂O₃, r²SCAN bound the guest too weakly, by 57% of the measured size.", "clean_interface": {"method": "r²SCAN", "surface_cells_of_wire_and_partner": [7, 4], "angle_between_their_shortest_lattice_vectors_deg": 19.1, "wire_strain_percent": 0, "partner_principal_strains_percent": [2.4, 2.4], "wire_thickness_A": 16.7, "partner_thickness_A": 10.9, "wire_atoms_in_a_full_layer": 21, "wire_atoms_added_at_the_interface": 6, "wires_outer_layers": [{"atoms": 27, "spacing_from_the_partners_first_layer_A": 3.19}], "pairs_across_the_interface": {"Ni-O": {"shortest_A": 3.21}, "Ni-Si": {"shortest_A": 3.96}, "Si-O": {"shortest_A": 1.61, "within_2.12_A": {"pairs_per_nm2": 9.1, "mean_A": 1.64}}, "Si-Si": {"shortest_A": 3.0}}, "a_layer_of_the_wire": "It has 3 planes, over which its values are means. The outermost plane is 1.78 Å from the partner's first layer.", "work_of_separation_J_m2": 5.47, "parted_face": "The faces keep the interface's own arrangement or number of atoms, so they aren't both perfect.", "work_of_adhesion_against_a_perfect_face_J_m2": 4.78, "work_of_parting_one_layer_within_the_wire_J_m2": 2.41, "bonds_that_the_partners_bare_face_formed_A": {"O-O": [1.45, 1.45]}, "partner": "Every layer of it has distorted, by 0.23 to 0.83 Å.", "found_by": "learned potentials' searches over translations and the number of the wire's formula units, with the lowest forms relaxed in r²SCAN. The orientation and termination were chosen, and the interface was kept sharp.", "antisites": "The clean interface already has Ni on a site of the crystal's Si (2.4 Å from the plane). Sites here are named by their atoms in the clean cell. So a guest or vacancy in such an atom's place is really on the other sublattice, and its binding includes that antisite's removal, while the other element in its place restores the crystal's order."}, "doubts": ["Some of these results are doubtful; see the notes after them."], "in_the_perfect_crystal": [{"form": "interstitial", "r²SCAN": {"nearest_site_of_the_clean_cell_A": 0.77, "guest_to_neighbours_A": {"Ni": [1.9], "Si": [2.05, 2.05, 2.05, 2.06]}, "guest_Voronoi_volume_A3": 10.6, "largest_move_of_the_host_A": 1.13, "guest_Bader_charge_e": -1.67}}, {"form": "interstitial", "r²SCAN": {"nearest_site_of_the_clean_cell_A": 1.32, "guest_to_neighbours_A": {"Ni": [1.89], "Si": [1.92, 1.92, 2.08, 2.09]}, "guest_Voronoi_volume_A3": 10.3, "largest_move_of_the_host_A": 0.58, "guest_Bader_charge_e": -2.0, "above_the_lowest_eV": 0.1}}], "at_the_interface": [{"form": "interstitial, 0.9 Å from the plane", "such_places_per_nm2": 1.14, "r²SCAN": {"nearest_site_of_the_clean_cell_A": 1.66, "guest_to_neighbours_A": {"O": [1.32]}, "guest_Voronoi_volume_A3": 13.3, "largest_move_of_the_host_A": 1.06, "guest_Bader_charge_e": 0.95, "segregation_energy_eV": -3.31}}, {"form": "interstitial, 1.4 Å from the plane", "such_places_per_nm2": 1.14, "r²SCAN": {"nearest_site_of_the_clean_cell_A": 1.84, "guest_to_neighbours_A": {"Ni": [1.95, 1.97], "Si": [2.01, 2.1, 2.38]}, "guest_Voronoi_volume_A3": 15.2, "largest_move_of_the_host_A": 0.26, "guest_Bader_charge_e": -0.99, "segregation_energy_eV": -2.95}}, {"form": "interstitial, 0.4 Å from the plane", "such_places_per_nm2": 1.14, "r²SCAN": {"nearest_site_of_the_clean_cell_A": 1.53, "guest_to_neighbours_A": {"O": [1.35]}, "guest_Voronoi_volume_A3": 14.5, "largest_move_of_the_host_A": 0.96, "guest_Bader_charge_e": -0.2, "segregation_energy_eV": -2.67}}, {"form": "interstitial, 0.2 Å from the plane", "such_places_per_nm2": 1.14, "r²SCAN": {"nearest_site_of_the_clean_cell_A": 1.26, "guest_to_neighbours_A": {"O": [1.34]}, "guest_Voronoi_volume_A3": 12.1, "largest_move_of_the_host_A": 1.4, "guest_Bader_charge_e": 0.11, "segregation_energy_eV": -2.67}}, {"form": "interstitial, 1.2 Å from the plane", "such_places_per_nm2": 1.14, "r²SCAN": {"nearest_site_of_the_clean_cell_A": 1.79, "guest_to_neighbours_A": {"Si": [1.9, 2.0, 2.09], "Ni": [2.02, 2.38]}, "guest_Voronoi_volume_A3": 14.2, "largest_move_of_the_host_A": 0.73, "guest_Bader_charge_e": -1.61, "segregation_energy_eV": -2.64}}, {"form": "interstitial, 0.6 Å from the plane", "such_places_per_nm2": 1.14, "r²SCAN": {"nearest_site_of_the_clean_cell_A": 1.31, "guest_to_neighbours_A": {"O": [1.38]}, "guest_Voronoi_volume_A3": 10.6, "largest_move_of_the_host_A": 1.22, "guest_Bader_charge_e": 0.13, "segregation_energy_eV": -2.23}}], "lowest_form": {"segregation_energy_eV": {"r²SCAN": -3.31, "PBEsol": -3.2, "RPBE": -2.86}, "agreement": "The methods agree on the sign. In r²SCAN, PBEsol and RPBE the interface binds the guest. They span 0.45 eV, or 14% of the largest."}, "cohesion": {"method": "The cell is parted between its two materials by 13 Å of vacuum, with a dipole correction, and relaxed. The change in the work of separation is the guest's energy on the faces less that in its lowest form at the interface (Rice and Wang's measure), so a positive one strengthens it and a negative one embrittles it. This is ideal brittle parting, with no plasticity, and it matters only as far as the guest gathers there. r²SCAN relaxed 4 of the potential's forms on the faces. The two materials stay joined at the cell's second interface.", "lab_check": "This sort missed its lab check, of the sign of a guest's effect on adhesion. With the guest in the lowest form that counted on either face, r²SCAN (in some cases r²SCAN+rVV10) had the right sign in 12 of 13 cases where it lowers a measured adhesion, and in 6 of 11 where it raises one (3 of 11 before we found values on oxides' faces unsound, and stopped counting them). With the guest kept on the wire's face those were 9 of 13 and 9 of 11. Most of the measurements are loose, and a bare face can be far more reactive than a real one.", "doubts": ["The bare oxygen-rich face is far more reactive than a real one, and the lowest way of pairing its oxygens wasn't searched for.", "Some of these results are doubtful; see the notes after them."], "with_the_guest_on_the_face_of_the_wire": {"form": "added, 0.4 Å beneath the outermost plane of the face of NiSi2, though open to the vacuum", "r²SCAN": {"guest_to_neighbours_A": {"Si": [1.96, 2.02, 2.09, 2.14], "Ni": [2.2]}, "largest_move_of_the_host_A": 0.51, "guest_Bader_charge_e": -1.79, "change_in_work_function_eV": -0.14, "segregation_energy_eV": -3.51}, "change_in_work_of_separation_eV_per_guest": {"r²SCAN": -0.21, "PBEsol": -0.01, "RPBE": -0.1}, "at_this_coverage": {"r²SCAN": {"J_m2": -0.04, "percent_of_the_clean_work": -0.7}}, "agreement": "In r²SCAN and RPBE it lowers the work of this parting, which may not be the easiest. In PBEsol the value is within 0.05 eV of zero. They span 0.20 eV, or 95% of the largest."}, "with_the_guest_on_the_face_of_the_other_material": "No value is given. That parting may be the easier one.", "notes_on_the_results": {"doubts": ["In r²SCAN, PBEsol and RPBE, on the faces, the cell without the guest is magnetic, and the guest can change its moments.", "The clean NiSi2 parts more easily within itself, so this isn't where the joint would break, and its own atoms may also gain by staying on the other face.", "So its faces are metastable, and the value of a guest that disturbs them is unsure by up to about 1.2 eV."]}}, "structure": {"about": "The lowest form at the interface, relaxed in r²SCAN, in Å, from the guest outwards. The interface is normal to z.", "cell": [[9.52, 3.298, 0.0], [-7.616, 6.596, 0.0], [-0.165, -0.34, 27.524]], "atoms": "B 0.00 0.00 0.00; O 0.26 -0.21 1.28; Ni -0.18 1.30 -1.36; Ni -0.09 -1.02 -1.80; Si -1.51 2.00 0.15; Si 0.54 -1.06 2.65; Si 1.87 -2.00 -1.11; Si 1.66 0.33 -2.58; O -2.21 1.58 1.57; Si -2.11 -1.99 -1.26; Si -1.93 0.24 -2.66; O 1.32 -2.40 2.23; O -0.87 -1.48 3.28; Ni 1.78 2.56 -2.16; Ni -0.45 3.78 -0.53; Si 2.29 -2.95 1.04; Ni -2.21 2.54 -2.00; O 1.40 -0.18 3.69; O 2.30 2.67 1.86; Si 3.61 1.46 -1.25; Si -0.18 -3.11 -2.68; Ni 3.60 -0.75 -2.01; Si -0.16 -0.92 -4.18; Si -3.97 1.29 -1.29; Si -0.19 3.45 -2.83; Ni -3.90 -0.84 -2.09; Si 3.61 2.60 0.83; Si -3.01 2.54 2.62; O 3.91 0.06 3.02; O 0.75 3.06 3.89; Si 1.69 3.83 2.83; O -4.61 -1.25 1.68; O 3.78 -2.96 1.75; Si 2.90 0.06 4.28; O -1.89 3.35 3.48; Si -1.87 -1.96 4.44; Si 1.72 2.42 -4.37; Ni 1.71 0.20 -5.03; Si -2.10 2.41 -4.29; Si 3.56 -2.99 -2.72; Ni -2.04 0.19 -5.05; O -3.33 -2.17 3.80; O -0.96 1.62 5.20; Si -0.71 3.07 4.57; O -3.97 1.61 3.53; Si 3.62 -0.86 -4.28; Si 5.39 -1.82 -1.34; Si 5.30 0.72 2.52; O -1.97 -0.81 5.56; Si -3.97 -0.89 -4.34; Ni -0.20 -3.11 -5.08; Si -0.17 1.29 -5.83; Si -5.80 1.57 0.16; O 2.94 1.43 5.11; Si 5.53 0.28 -2.75; Ni -0.22 3.50 -5.14; O -1.37 -3.35 5.11; O 3.37 -1.16 5.22; O 6.12 -0.37 1.62; Si 1.70 -1.99 -5.82; Si -1.46 0.53 6.28; Si -5.84 0.21 -2.81; Si -2.08 -2.01 -5.85; O 2.20 -3.53 5.13; Ni -5.89 2.40 -2.09; Ni 3.61 -3.08 -5.08; Si 3.61 1.29 -5.85; O -0.75 4.25 5.66; Si -5.35 1.63 4.42; Si 2.82 -2.39 6.10; Si -3.97 1.30 -5.82; O -0.19 0.16 7.21; Si 7.10 -1.58 1.16; O 1.58 -1.87 6.97; Ni 5.53 0.20 -5.12; Si 3.47 2.47 6.24; Si 1.70 0.18 -7.37; O -6.61 1.39 3.45; O -2.72 1.13 7.07; Si -2.08 0.17 -7.38; Si -5.91 2.39 -4.34; Ni 7.41 -0.86 -2.06; O -5.41 0.47 5.52; Ni -5.89 0.20 -5.14; Si -7.82 1.34 -1.23; Si -0.21 -3.12 -7.40; Si 0.73 -0.93 7.97; O 2.24 2.85 7.23; Si -0.21 3.48 -7.44; Ni -0.18 1.28 -8.15; Si 5.50 -1.99 -5.86; Ni 1.70 -2.02 -8.14; O 4.07 -2.96 6.96; Si 7.42 -0.91 -4.31; O -4.83 -1.44 7.06; Ni -2.11 -2.03 -8.19; O -0.84 -4.72 7.32; O 8.35 -1.61 2.18; Si 3.61 -3.11 -7.40; Si -3.30 2.36 7.94; O -0.25 -1.96 8.76; Si -0.20 -0.91 -8.93; Ni 3.60 1.27 -8.17; O 1.80 -0.08 8.85; Ni -3.98 1.28 -8.14; Si -3.96 -2.45 7.94; Si 5.51 0.18 -7.42; Si 1.52 3.91 8.24; O -2.90 -1.58 8.79; Si 1.70 2.36 -8.98; O 6.36 -0.18 7.00; Si -2.09 2.37 -8.93; Si -5.91 0.18 -7.44; O 0.22 3.31 9.00; Si 3.59 -0.92 -8.96; O -2.26 2.58 9.14; Si -4.01 -0.92 -8.93; Si 7.53 -1.00 6.28; Si -7.82 1.29 -5.87; O 4.52 -0.05 8.78; Si -1.54 -1.60 9.68; O -4.78 2.06 8.51; Ni 5.49 -2.01 -8.20; Si 3.19 -0.14 9.67; O -1.13 -0.15 10.28; Si -1.01 3.07 10.02; Si -0.21 1.26 -10.49; Si 1.69 -2.02 -10.49; Si -2.12 -2.05 -10.53; Si -5.89 2.37 -8.92; O 3.25 -1.55 10.45; Si 3.60 1.26 -10.52; Ni -0.22 -0.92 -11.22; O 3.24 1.08 10.75; O 1.54 -3.40 10.65; Si -3.99 1.26 -10.48; O -1.82 -2.63 10.89; Ni -7.82 1.27 -8.20; O -0.53 2.05 11.24; Si -5.65 1.84 9.85; Ni -2.11 2.36 -11.21; Ni 1.69 2.31 -11.29; Si 7.41 -0.93 -8.97; O -6.99 1.09 9.39; Si -0.62 0.43 11.74; O -4.71 0.91 10.81; Ni 3.57 -0.93 -11.26; Ni -4.02 -0.93 -11.23; Si 2.28 -2.26 11.60; Si 5.48 -2.03 -10.54; Si -2.12 0.17 -12.07; Si 1.65 0.11 -12.21; Si -0.17 -3.11 -11.96; Si -0.22 3.40 -12.08; O 6.06 -2.24 10.84; Si 3.37 0.92 12.39; Ni -5.88 2.36 -11.21; Si -2.29 -2.42 12.47; Si 3.62 -3.13 -12.08; Ni 1.40 -0.35 12.98; Si -4.25 0.94 12.39; Si -7.81 1.23 -10.54; Si 5.49 0.16 -12.03; Si -5.93 0.16 -12.00; Ni -2.32 -0.15 13.21; Ni 7.42 -0.97 -11.30; Ni -0.38 3.08 13.22; Si 5.37 -2.25 12.36; Si -0.27 -1.00 -13.63; Ni -0.43 -3.54 13.38; Si -2.12 2.34 -13.61; Si 1.64 2.21 -13.71; Ni 3.50 -3.43 13.19; Si 3.54 -0.91 -13.65; Ni 5.28 -0.14 13.27; Si -4.04 -0.92 -13.70; Ni -6.14 -0.23 13.32; Si -7.96 0.93 12.60; Si -5.88 2.38 -13.64; Si 7.34 -0.98 -13.68"}, "notes_on_the_results": {"doubts": ["The clean interface is only metastable. "]}, "run_times": ["relaxations with the learned potential PET-MAD, which propose the guest's sites, 4 runs (96 to 179 atoms): 230 to 1,618 s each on 16 vCPUs (AMD EPYC).", "r²SCAN relaxation, 25 runs (96 to 180 atoms): 79 to 1,158 s each on 8 vCPUs (AMD EPYC, Intel Xeon).", "r²SCAN single point, with a search for lower electronic states, in the DFT code, 3 runs (96 to 97 atoms): 356 to 524 s each on 8 vCPUs (AMD EPYC).", "PBEsol stresses of the perfect crystal, for its lattice, in the DFT code (3 atoms): 6 s on 16 vCPUs (AMD EPYC).", "PBEsol single point, with a search for lower electronic states, in the DFT code, 2 runs (96 to 97 atoms): 178 to 288 s each on 8 vCPUs (AMD EPYC, Intel Xeon).", "RPBE stresses of the perfect crystal, for its lattice, in the DFT code (3 atoms): 6 s on 16 vCPUs (AMD EPYC).", "RPBE single point, with a search for lower electronic states, in the DFT code, 2 runs (96 to 97 atoms): 262 to 368 s each on 8 vCPUs (AMD EPYC, Intel Xeon).", "r²SCAN single point, with a search for lower electronic states, in the DFT code, 2 runs (179 to 180 atoms): 811 to 1,815 s each on 16 vCPUs (AMD EPYC, Intel Xeon).", "r²SCAN single point, with a search for lower electronic states, in the DFT code, 2 runs (180 atoms): 41 s each on one H200.", "r²SCAN single point, with a search for lower electronic states, in the DFT code, 4 runs (179 to 180 atoms): 44 to 125 s each on one H100.", "PBEsol single point, with a search for lower electronic states, in the DFT code, 2 runs (179 to 180 atoms): 597 to 629 s each on 16 vCPUs (Intel Xeon, Intel Xeon 6975P-C).", "RPBE single point, with a search for lower electronic states, in the DFT code, 2 runs (179 to 180 atoms): 441 to 558 s each on 16 vCPUs (AMD EPYC, Intel Xeon 6975P-C).", "r²SCAN relaxation, 8 runs (179 to 180 atoms): 708 to 1,516 s each on 16 vCPUs (AMD EPYC, Intel Xeon, Intel Xeon 6975P-C).", "r²SCAN single point, with a search for lower electronic states, in the DFT code, 3 runs (180 atoms): 1,480 to 2,156 s each on 32 vCPUs (AMD EPYC, Intel Xeon).", "PBEsol single point, with a search for lower electronic states, in the DFT code, 2 runs (180 atoms): 1,085 to 1,249 s each on 32 vCPUs (Intel Xeon).", "PBEsol single point, with a search for lower electronic states, in the DFT code (179 atoms): 77 s on one H200.", "RPBE single point, with a search for lower electronic states, in the DFT code, 2 runs (180 atoms): 1,276 to 2,495 s each on 32 vCPUs (Intel Xeon).", "RPBE single point, with a search for lower electronic states, in the DFT code (179 atoms): 77 s on one H200."]}